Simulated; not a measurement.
{"formula": "Ba4Zn4Al", "space_group": "P4_2/n", "property": "Bader charges", "method": {"name": "r²SCAN, with Bader's analysis of the density", "program": "our DFT code", "known_error": "In our tests on over 100 crystals, our DFT code's and VASP's mean charges of an element differed by 0.01 e in the median, and by about 0.3 e at most, in perchlorates, where our DFT code's match a calculation with all the electrons."}, "notes": ["A Bader charge is not an oxidation state: in a salt it's usually smaller, and in an alloy it also counts how the atoms share the space.", "Our own script averages the atoms' charges, and gives any maximum of the density on a bond between two like atoms of a non-metal or metalloid to those atoms.", "Electrons between the atoms, as in an electride, count as an atom's unless the density has a maximum there."], "values": {"mean_charges_e": {"Ba": 1.02, "Zn": -1.05, "Al": 0.14}, "mean_basin_volumes_Å3": {"Ba": 34.1, "Zn": 35.0, "Al": 24.1}}, "structure": {"origin_choice": 2, "cell": {"a": 9.363, "c": 6.859}, "sites": [["Ba", "8g", 0.0273, 0.6789, 0.0992], ["Zn", "8g", 0.0256, 0.3741, 0.4003], ["Al", "2a", 0.25, 0.25, 0.25]], "relaxed_in": "r²SCAN", "starting_structure": "a calculated one from the Alexandria database"}, "ground_state": {"method": "r²SCAN", "program": "our DFT code", "energy_above_hull_meV_per_atom": 98, "magnetic_order": "none"}, "run_times": {"this_property": ["Our DFT code, r²SCAN single point with Bader charges (18 atoms, 144 k-points): 31 s on 16 vCPUs (Intel Xeon)."]}}